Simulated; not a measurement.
{"formula": "La2Pt3AuSb4", "space_group": "P-4m2", "property": "electric field gradients and quadrupole couplings", "method": {"name": "r²SCAN", "program": "dft", "known_error": "These runs use's own PAW data, which differ from the ground state's."}, "notes": ["The gradients are for atoms at rest. Vzz is the tensor's principal value of largest size. A coupling is the size of eQVzz/h, for the isotope's tabulated quadrupole moment Q (Stone, IAEA, INDC(NDS)-0833, 2021). A site's number counts its element's sites in the structure's order.", "Spin–orbit coupling is left out, which can move the gradients at and beside Pt, Au and Sb. In our tests it moved some heavy elements' by next to nothing, and Bi's in Bi₂Se₃ by over half."], "structure": {"cell": {"a": 4.779, "c": 10.272}, "sites": [["La", "2g", 0, 0.5, 0.2415], ["Pt", "1a", 0, 0, 0], ["Pt", "2g", 0, 0.5, 0.6171], ["Au", "1b", 0.5, 0.5, 0], ["Sb", "1c", 0.5, 0.5, 0.5], ["Sb", "1d", 0, 0, 0.5], ["Sb", "2g", 0, 0.5, 0.8705]], "relaxed_in": "r²SCAN", "starting_structure": "a calculated one from the Alexandria database"}, "values": {"sites": {"La": {"Vzz_1e21_V_per_m2": 1.63, "asymmetry": 0.18, "isotope": "139La", "quadrupole_coupling_size_MHz": 8.1, "highest_NQR_line_MHz": 1.73}, "Pt1": {"Vzz_1e21_V_per_m2": -11.4, "asymmetry": 0.0}, "Pt2": {"Vzz_1e21_V_per_m2": -4.55, "asymmetry": 0.54}, "Au": {"Vzz_1e21_V_per_m2": -12.6, "asymmetry": 0.0, "Vzz_axis": "along c", "isotope": "197Au", "quadrupole_coupling_size_MHz": 166, "highest_NQR_line_MHz": 83.1}, "Sb1": {"Vzz_1e21_V_per_m2": -13.0, "asymmetry": 0.0, "isotope": "121Sb", "quadrupole_coupling_size_MHz": 171, "highest_NQR_line_MHz": 51.4}, "Sb2": {"Vzz_1e21_V_per_m2": -13.9, "asymmetry": 0.0, "isotope": "121Sb", "quadrupole_coupling_size_MHz": 183, "highest_NQR_line_MHz": 54.9}, "Sb3": {"Vzz_1e21_V_per_m2": 5.85, "asymmetry": 0.07, "isotope": "121Sb", "quadrupole_coupling_size_MHz": 76.9, "highest_NQR_line_MHz": 23.0}}}, "ground_state": {"method": "r²SCAN", "program": "dft", "energy_above_hull_meV_per_atom": 67, "magnetic_order": "none"}, "notes_on_the_results": {"notes": ["By Löwdin's projections in the DFT code, Au's d orbitals hold 9.64 electrons, and dxy + dx²−y² − (dxz + dyz)/2 − dz² is +0.01, with z along the axis of Vzz. These counts move charge from anions to cations, so they compare only between sites with like neighbours, and to about 0.03 electron. A positive imbalance makes Vzz more positive, but uneven p orbitals, which aren't counted, often outweigh it.", "The gradient at Pt1 and Pt2 is what is left of large parts that cancel.", "The gradient at Au is less sure than the known error says. Those of linear gold(I) were 11 to 38% too small, and those of square-planar gold(III) up to 1.9 mm/s off, most of all where the measured one is near zero.", "At La, Pt1, Pt2, Sb1, Sb2 and Sb3, a coarser mesh of k-points may change the gradient by up to a quarter, or by 0.04 × 10²¹ V/m² where it is small.", "We haven't compared a gradient at Pt1 and Pt2 with measurement, so the known error doesn't cover it."]}, "run_times": {"this_property": ["r²SCAN single point with electric field gradients (10 atoms, 1,690 k-points): 3.1 min on 4 vCPUs (Intel Xeon).", "r²SCAN single point with electric field gradients on a coarser k-mesh as a check (10 atoms, 784 k-points): 91 s on 4 vCPUs (Intel Xeon).", "r²SCAN single point (10 atoms, 384 k-points): 71 s on 4 vCPUs (Intel Xeon).", "Together these used 23 vCPU-minutes."]}}